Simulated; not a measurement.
{"formula": "Y2Fe2C3", "space_group": "C2/m", "property": "Bader charges", "method": {"name": "r²SCAN, with Bader's analysis of the density", "program": "our DFT code", "known_error": "In our tests on over 100 crystals, our DFT code's and VASP's mean charges of an element differed by 0.01 e in the median, and by about 0.3 e at most, in perchlorates, where our DFT code's match a calculation with all the electrons."}, "notes": ["Sites are numbered by element in the order of the structure's list, and are given only where an element's atoms differ by 0.05 e or more.", "A Bader charge is not an oxidation state: in a salt it's usually smaller, and in an alloy it also counts how the atoms share the space.", "Our own script averages the atoms' charges, and gives any maximum of the density on a bond between two like atoms of a non-metal or metalloid to those atoms.", "Electrons between the atoms, as in an electride, count as an atom's unless the density has a maximum there.", "The remaining notes are on the crystal's structure and ground state.", "r²SCAN puts the magnetic metals Cr, Fe and Co too low in energy beside many of their compounds, so one that has been made can seem unstable, most of all where that element is among its competing phases.", "A non-collinear magnetic order, of which none was calculated, may be lower.", "r²SCAN can give a metal moments that are too large, or that the real one lacks, and can choose the wrong order."], "caution": "The crystal's structure or ground state is in some doubt; see the notes after the results.", "values": {"mean_charges_e": {"Y": 1.75, "Fe": 0.61, "C": -1.57}, "charges_of_unlike_sites_e": {"C1": -1.61, "C2": -1.55}, "mean_basin_volumes_Å3": {"Y": 14.4, "Fe": 11.3, "C": 13.6}}, "structure": {"cell": {"a": 10.184, "b": 3.45, "c": 5.452, "beta": 105.65}, "sites": [["Y", "4i", 0.3918, 0, 0.6898], ["Fe", "4i", 0.1562, 0, 0.891], ["C", "2a", 0, 0, 0], ["C", "4i", 0.292, 0, 0.2257]], "relaxed_in": "r²SCAN", "starting_structure": "a calculated one, made by putting other elements into a structure from the Materials Project or the Crystallography Open Database and relaxing it with the learned potential PET-OMat"}, "ground_state": {"method": "r²SCAN", "program": "our DFT code", "energy_above_hull_meV_per_atom": 103, "magnetic_order": "antiferromagnetic"}, "notes_on_the_results": {"notes": ["The remaining notes are on the crystal's structure and ground state.", "In its magnetic order, a distortion shifts atoms by up to 0.02 Å, which is averaged out in the structure that is given."]}, "run_times": {"this_property": ["Our DFT code, r²SCAN single point with Bader charges (28 atoms, 256 k-points, spin-polarised): 86 s on 16 vCPUs (AMD EPYC)."]}}